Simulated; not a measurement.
{"property": "capture of carriers at a defect's level", "host": "β-Si₃N₄", "formula": "Si3N4", "space_group": "P6_3/m", "defect": "an interstitial H", "symbol": "H_i", "level": "(0/-1)", "method": "Every value is calculated by DFT, and not measured, in our plane-wave PAW DFT code. Each is under its method's name: the screened hybrid HSE06; DD-r²SCAN, which is r²SCAN with a share of 1/ε∞ = 0.248 of unscreened exact exchange; the middle-range hybrid HISS; or plain r²SCAN, whose gap is too narrow. The cell has 168 sites, on r²SCAN's lattice, with one mean-value k-point and smooth cutoffs centred on 480 eV (HSE06 and HISS) and 510 eV (DD-r²SCAN and r²SCAN). Each charge's start came from a search of many sites, shapes and spins in r²SCAN and HSE06, on an earlier build. HSE06 relaxed those starts. To find two states that a downhill path joins, one charge's structure is then given the other charge and relaxed. Each method relaxed both states at those spins, and followed each along the line through the minima, with closed shells kept unpolarised. Lower electronic states were searched for at both minima's structures, and not at the other points. The points take a looser SCF tolerance than the default, which moved a test's energy by under 0.2 meV. Where the carrier leaves its orbital on the defect, the difference of the two curves is extended as a straight line. Levels have Kumagai and Oba's correction (Phys. Rev. B 89, 195205), and count from that method's own band edges. The ions beyond the cell are added, as a second vibration that a point charge displaces, to the relaxation energies, Huang–Rhys factors, light, barriers and cross-sections. Cross-sections follow Alkauskas, Yan and Van de Walle (Phys. Rev. B 90, 075202), on each method's anharmonic curves. All take HSE06's electron–phonon coupling with the bands within 26 meV of the edge, uncorrected for the cell's charge, and a point charge's Sommerfeld factor at HSE06's harmonic mean mass. That analysis is by our own code. There is no spin–orbit coupling, dispersion term, vibrational entropy or narrowing of the gap by vibrations.", "lab_check": {"result": "This kind missed most of the marks that were set before it was compared with measurements. Only its levels passed. The figures are HSE06's, mostly for Si, Ge and GaN, and no gate oxide or silicon nitride was checked.", "levels": "Passed in HSE06 and DD-r²SCAN, and missed in the other two. 55 of 57 were found, and missed by 0.13 eV on average (10% of the gap), and by up to 0.67. DD-r²SCAN's missed by 0.13, HISS's by 0.18 and r²SCAN's by 0.28. Differences within a host missed by 0.14 eV, which is 90% of their mean size, though those over 0.2 eV had the right sign in 93% of pairs. The only three in oxides (Ga₂O₃ and ZnO) were all about 0.4 eV too shallow (34 to 71% of their depth). HSE06's gaps of GaN and AlN are 8% too narrow, and the other hybrids' 5 to 16% too wide. Oxides' gaps may be further off.", "relaxation_energies": "Missed. 20 were too large by 0.17 eV on average (53% of the measured mean), as an offset and not a factor, and the other hybrids' were larger still. In GaN about 0.07 eV of that comes from how the measured ones are defined. Changes within a host were good to 28%, and those over 0.1 eV had the right sign in 96% of pairs. Ten phonon energies were 37% too low, largely as they leave out the ions beyond the cell.", "light": "Missed. All 16 energies were too low, by 0.45 eV on average (17%; DD-r²SCAN's missed by 12% and HISS's by 11%) and by up to 1.3 in ZnO, though changes over 0.2 eV within a host all had the right sign. Ten widths in GaN were within 11% on average, but their order was unreliable.", "cross_sections": "Missed badly. 30 of 44 got a value. The 16 that release under three times their relaxation energy were off by a median factor of 10, and by up to 10⁵. The other 14 were off by a median factor of about 6,000, and by up to 10¹⁰ or more, nearly all too low, as were all 7 at attractive centres.", "barriers": "Missed. The cross-sections' own had a value for only 11, which missed by 0.02 eV on average, or as much as their size. Of the 16 classical barriers on the curves, 8 were under 0.1 eV, and the rest were 0.12 to 2.3 eV. So a high barrier or a small cross-section here doesn't show that the real capture is slow."}, "known_error": "A random sample, of 69 levels of 25 defects, was repeated in HSE06 in a cell about twice as large, at one k-point. In gaps over 2 eV the levels moved by 0.3% of the gap on average, the relaxation energies by 1.5% of their mean and the barriers by 5% of theirs. In narrower gaps those were 1.3%, 7% and 27%, the last mostly in a few cases. Cross-sections typically moved under twofold, but at worst by over 10⁵ (in Ge). By the later, fuller set of those repeats, about one in nine distances between the minima, and one in seven Huang–Rhys factors, moved by 10% or more. Searching 26 crossings in all coordinates changed their barriers by about 20% of their mean, and lowered 5 by over 0.1 eV. In a small cell, VASP's HSE06 repeated 172 sums of the two relaxation energies to 0.3% of their mean in the wider gaps, and to 0.5% in the narrower. In one more it ended in another electronic state, and was 55% higher. A barrier that rests on an extended curve is rough. Searching 61 defects again, with three times the random moves, found a lower state at 7 of their 183 stable charges (4%).", "definitions": "Q is the mass-weighted distance along the straight line from the higher charge's minimum (x = 0) to the lower's (x = 1). A charge's relaxation energy is its energy at the other's structure above its own minimum. Its phonon energy is from the cell's curvature along Q about that minimum, and its Huang–Rhys factor counts the phonons in its relaxation. A barrier on the curves is the least classical energy at which the two states meet, with the carrier at its band's edge. Tunnelling or a crossing off the line can make a real activation energy far lower, and a repulsive centre's field adds to it. Marcus's is (released − λ)²/4λ, for the mean relaxation energy λ, where the two are within twofold. A capture is inverted if it releases more than the final charge's relaxation energy. Light's energies are vertical ones, between the level and that band's edge. They're given where they lie in the gap and both charges keep the carrier on the defect, and don't show that it glows. A width is at half height, for a Gaussian. It takes one vibration along the line for all those in the cell, and so is narrower than they would give wherever soft and stiff ones both take part. A cross-section is for direct capture by many phonons alone, into one final structure, and is the coefficient over √(3kT/m), with the density-of-states mass. It leaves out capture through excited or hydrogen-like states, other vibrations, Auger capture and light, so a real one can be far larger. The carrier is taken to be in its band, though many oxides trap holes by themselves. A host's atom between the sites, with an empty site beside it, has sometimes just swung aside by about 1 Å, with its bonds whole. A small v is a vacancy.", "band_gap_eV": {"HSE06": 5.77, "DD-r²SCAN": 6.95, "HISS": 6.62, "r²SCAN": 4.99}, "level_above_valence_band_eV": {"HSE06": 1.94, "DD-r²SCAN": 2.49, "HISS": 2.39, "r²SCAN": 1.36}, "distance_between_the_minima_u½Å": {"HSE06": 1.62, "DD-r²SCAN": 1.66, "HISS": 1.67, "r²SCAN": 1.58}, "longest_move_of_an_atom_Å": {"HSE06": 0.29, "DD-r²SCAN": 0.3, "HISS": 0.32, "r²SCAN": 0.27}, "part_of_each_relaxation_energy_from_ions_beyond_the_cell_eV": 0.21, "states": [{"charge": 0, "net_spin_μB": 1, "structure_in_HSE06": "One H lies between the sites, with 3 Si at 1.92 to 2.30 Å and 6 N at 2.00 to 2.28 Å.", "relaxation_is_a_rough_one_from_an_extended_curve_in": "r²SCAN", "relaxation_energy_eV": {"HSE06": 1.42, "DD-r²SCAN": 1.56, "HISS": 1.67, "r²SCAN": 1.27}, "phonon_energy_meV": {"HSE06": 63, "DD-r²SCAN": 64, "HISS": 65, "r²SCAN": 61}, "Huang_Rhys_factor": {"HSE06": 21.0, "DD-r²SCAN": 23.0, "HISS": 24.0, "r²SCAN": 19.0}}, {"charge": -1, "net_spin_μB": 0, "structure_in_HSE06": "One H lies between the sites, with 2 Si at 1.60 Å.", "relaxation_energy_eV": {"HSE06": 1.79, "DD-r²SCAN": 1.95, "HISS": 2.01, "r²SCAN": 1.71}, "phonon_energy_meV": {"HSE06": 81, "DD-r²SCAN": 83, "HISS": 84, "r²SCAN": 79}, "Huang_Rhys_factor": {"HSE06": 21.0, "DD-r²SCAN": 23.0, "HISS": 23.0, "r²SCAN": 21.0}}], "electron_capture": {"reaction": "H_i(0) + e⁻ → H_i(-1)", "centre": "neutral", "energy_released_eV": {"HSE06": 3.83, "DD-r²SCAN": 4.46, "HISS": 4.23, "r²SCAN": 3.63}, "Marcus's_barrier_eV": {"HSE06": 0.77, "DD-r²SCAN": 1.04, "HISS": 0.78, "r²SCAN": 0.77}, "emitted_light_eV": {"HSE06": 2.04, "DD-r²SCAN": 2.52, "HISS": 2.22, "r²SCAN": 1.92}, "its_width_at_0_K_eV": {"HSE06": 0.83, "DD-r²SCAN": 0.87, "HISS": 0.88, "r²SCAN": 0.83}, "absorbed_light_that_frees_the_carrier_eV": {"HSE06": 5.25, "DD-r²SCAN": 6.03, "HISS": 5.9}, "direct_multiphonon_cross_section_at_300_K_cm²": {"HSE06": 4.1e-20, "DD-r²SCAN": 3.6e-22, "HISS": 1.3e-20, "r²SCAN": 1.4e-19}, "its_range_among_the_hybrids_in_decades": 2.1, "in_HSE06": {"coupling_eV_per_u½Å": 0.039, "coupling_taken_at": "H_i(-1)", "Sommerfeld_factor_at_300_K": 1.0, "coefficient_at_300_K_cm³_per_s": 5.7e-13, "cross_section_cm²": {"150 K": 2.4e-20, "450 K": 1.2e-19}, "its_activation_energy_near_300_K_eV": 0.05}}, "hole_capture": {"reaction": "H_i(-1) + h⁺ → H_i(0)", "centre": "attractive", "energy_released_eV": {"HSE06": 1.94, "DD-r²SCAN": 2.49, "HISS": 2.39, "r²SCAN": 1.36}, "barrier_rests_on_an_extended_curve_in": "HSE06, DD-r²SCAN, HISS and r²SCAN", "barrier_on_the_curves_eV": {"HSE06": 0.08, "r²SCAN": 0.0}, "Marcus's_barrier_eV": {"HSE06": 0.02, "DD-r²SCAN": 0.08, "HISS": 0.04, "r²SCAN": 0.0}, "emitted_light_eV": {"HSE06": 0.51, "DD-r²SCAN": 0.92, "HISS": 0.72}, "its_width_at_0_K_eV": {"DD-r²SCAN": 0.71}, "absorbed_light_that_frees_the_carrier_eV": {"HSE06": 3.73, "DD-r²SCAN": 4.44, "HISS": 4.4, "r²SCAN": 3.07}, "doubts_on_the_cross_section": "A value over 4.2e-14 cm² passes what s-wave scattering allows at 300 K, so it only shows that the capture is very fast.", "direct_multiphonon_cross_section_at_300_K_cm²": {"HSE06": 1.5e-13, "DD-r²SCAN": 1.7e-14, "HISS": 7e-14, "r²SCAN": 4.7e-13}, "its_range_among_the_hybrids_in_decades": 0.9, "in_HSE06": {"coupling_eV_per_u½Å": 0.07, "coupling_taken_at": "H_i(0)", "Sommerfeld_factor_at_300_K": 21.0, "coefficient_at_300_K_cm³_per_s": 1.7e-06, "cross_section_cm²": {"150 K": 2.7e-13, "450 K": 1.1e-13}, "its_activation_energy_near_300_K_eV": -0.02}}, "agreement_between_methods": {"the_level_lies": {"in the gap's lower half": "HSE06, DD-r²SCAN, HISS and r²SCAN"}, "the_lower_barrier_on_the_curves_is": {"the hole's": "HSE06, DD-r²SCAN, HISS and r²SCAN"}, "the_electron's_capture_is": {"inverted": "HSE06, DD-r²SCAN, HISS and r²SCAN"}, "the_hole's_capture_is": {"inverted": "HSE06, DD-r²SCAN, HISS and r²SCAN"}, "range_of_λ_among_the_hybrids_as_percent_of_its_mean": 13}, "atoms_in_HSE06": {"orbital_that_takes_the_carrier": "By Löwdin's projections at x = 0.5 and one k-point, which can make like atoms differ, it has 39% on H1 (mostly s), 8% on N2 (mostly p), 8% on N3 (mostly p), 7% on N4 (mostly p), 7% on N5 (mostly p) and 5% on N6 (mostly p), and 1% on the half of the atoms that is furthest from the defect.", "bonds_and_near_distances_that_change_most_Å_from_0_to_-1": ["Si2–H1 1.922 → 1.597", "Si1–H1 1.922 → 1.597", "Si1–N7 1.751 → 1.845", "N8–Si2 1.751 → 1.845", "Si4–N6 1.727 → 1.686", "Si3–N4 1.727 → 1.697"], "columns": "atom | place at x = 0, in Å from the defect's middle | move to x = 1, in Å | moments at x = 0 and 1, in μB | Bader charges likewise", "nearest_atoms": ["H1 | 0.00 0.00 0.00 | 0.19 0.22 0.00 | 0.31 0.00 | -0.12 -0.79", "Si1 | 1.08 0.71 -1.43 | -0.06 -0.03 0.14 | 0.07 0.00 | 3.18 3.18", "Si2 | 1.08 0.71 1.43 | -0.06 -0.03 -0.14 | 0.07 0.00 | 3.18 3.18", "N1 | -1.55 -1.27 0.00 | 0.00 -0.01 0.00 | 0.06 0.00 | -2.36 -2.38", "N2 | 0.88 -1.03 -1.49 | 0.01 -0.04 -0.04 | 0.07 0.00 | -2.36 -2.38", "N3 | 0.88 -1.03 1.49 | 0.01 -0.04 0.04 | 0.07 0.00 | -2.36 -2.38", "N4 | -0.49 1.47 1.47 | -0.03 0.05 0.02 | 0.06 0.00 | -2.38 -2.38", "N5 | -0.49 1.47 -1.47 | -0.03 0.05 -0.02 | 0.06 0.00 | -2.38 -2.38", "N6 | 1.93 1.21 0.00 | 0.11 0.03 0.00 | 0.04 0.00 | -2.39 -2.39", "N7 | 1.90 1.20 -2.89 | -0.03 -0.01 0.05 | 0.00 0.00 | -2.39 -2.37", "N8 | 1.90 1.20 2.90 | -0.03 -0.01 -0.05 | 0.00 0.00 | -2.39 -2.37", "Si3 | -1.33 1.88 2.92 | 0.00 0.02 0.01 | 0.01 0.00 | 3.19 3.19", "Si4 | 3.33 2.23 0.00 | 0.06 0.02 0.00 | 0.01 0.00 | 3.19 3.19"]}, "curves_in_HSE06": {"columns": "x | Q in u½Å | the cell's energy in eV above its own minimum, of H_i(0) | of H_i(-1). Brackets mark a point that the curve leaves out, as one charge's electrons are changing their state there or before it, and a dash one that wasn't obtained.", "points": ["-1.45 | -2.34 | 2.605 | (6.857)", "-1.07 | -1.73 | 1.404 | 5.278", "-0.70 | -1.13 | 0.601 | 3.875", "-0.34 | -0.54 | 0.139 | 2.611", "0.00 | 0.00 | 0.000 | 1.587", "0.25 | 0.40 | 0.077 | 0.950", "0.50 | 0.81 | 0.309 | 0.450", "0.75 | 1.21 | 0.695 | 0.120", "1.00 | 1.62 | 1.217 | 0.000", "1.27 | 2.06 | (1.821) | 0.164", "1.52 | 2.46 | – | 0.621", "1.76 | 2.85 | – | 1.420", "2.01 | 3.25 | – | 2.620"]}, "host_crystal": {"primitive_cell_Å": ["0.0000 0.0000 -2.9061", "3.8027 -6.5865 0.0000", "-7.6055 0.0000 0.0000"], "supercell_matrix": [[0, 2, 1], [0, 1, -1], [-4, -1, 0]], "nearest_image_Å": 13.2, "means_over_directions_in_r²SCAN": {"optical_permittivity": 4.02, "static_permittivity": 7.75, "mean_longitudinal_optical_phonon_meV": 130}, "masses_of_one_band_and_valley_in_HSE06": {"electron": {"density_of_states": 0.71, "harmonic_mean": 0.47}, "hole": {"density_of_states": 1.0, "harmonic_mean": 0.96}}}, "notes_on_the_results": {"notes_with_values_in_HSE06_unless_they_name_another_method": ["This H_i(0) lies 0.75 eV above the lowest that was found at that charge, and so is metastable. The level between the two charges' lowest states is at 2.69 eV from the valence band's edge.", "H_i(0) is never the lowest charge (a negative U), by at least 0.63 eV: +1 and -1 are equal at 3.33 eV from the valence band's edge."]}, "run_times": ["HSE06 relaxation and search for lower electronic states in our DFT code, 4 runs (169 atoms): 19 to 31 s each on one H200.", "HSE06 in our DFT code: both charges' relaxations, the points of both curves, and the searches for lower electronic states (169 atoms): 129 s on one H200.", "HSE06 relaxation of the perfect supercell, and band edges in the primitive cell, in our DFT code (168 atoms): 27 s on one H200.", "HSE06 electron–phonon couplings with the band edges in our DFT code (169 atoms): 95 s on one H200.", "DD-r²SCAN in our DFT code: both charges' relaxations, the points of both curves, and the searches for lower electronic states (169 atoms): 152 s on one H200.", "DD-r²SCAN relaxation of the perfect supercell, and band edges in the primitive cell, in our DFT code (168 atoms): 17 s on one H200.", "HISS in our DFT code: both charges' relaxations, the points of both curves, and the searches for lower electronic states (169 atoms): 163 s on one H200.", "HISS relaxation of the perfect supercell, and band edges in the primitive cell, in our DFT code (168 atoms): 37 s on one H200.", "r²SCAN in our DFT code: both charges' relaxations, the points of both curves, and the searches for lower electronic states (169 atoms): 244 s on 32 vCPUs (AMD EPYC).", "r²SCAN relaxation of the perfect supercell, and band edges in the primitive cell, in our DFT code (168 atoms): 12 s on 32 vCPUs (AMD EPYC)."]}